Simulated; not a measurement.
{"fragment": "CHOH", "formula": "CH2O", "covered_by": "CO*, 12 in the cell, or 8.9 a nm²", "face": "Ru(10-15)", "about": "Part of a network of reactions for the thermal atomic layer deposition of Ru on itself. The slab was cut from the crystal at rev-vdW-DF2's lattice (a = 2.711, c = 4.276 Å), and is 7.2 Å thick, with its lowest 50% of atoms held. It has narrow (0001) terraces, between steps of both close-packed sorts. In rev-vdW-DF2's tests of this slab with Cl, CO and an adatom, a finer k-mesh than the energies' moved an energy of adsorption by up to 0.01 eV (0.6%), a wider cell (where the site was the same) by 0.01 eV (0.6%), and more held layers by 0.13 eV (7.0%), where the percentages are of those energies' mean size.", "method": "Plane-wave PAW DFT in our DFT code. rev-vdW-DF2 made the structures and vibrations, from starts that learned potentials proposed, and r²SCAN+rVV10, optB88-vdW and RPBE are single points on those structures. optB88-vdW is close kin to rev-vdW-DF2, so their agreement shows little. RPBE has no dispersion, so it binds large fragments too weakly, to the slab and to each other. A star marks what is adsorbed. Energies are electronic, with no zero-point energy unless they say so. PET-MAD ran with D3 dispersion. The slab is Ru80, with its lowest 40 atoms held, in a cell of 1.35 nm² by 22.5 Å, with a dipole correction. Its k-mesh is 2×2 shifted for structures and 3×3 for energies, which are extrapolated from a Gaussian smearing of 0.2 eV. Each energy had a search for lower electronic states. rev-vdW-DF2's also tested for a magnet, and the other methods have spin only where it found one. In a bond or a structure the slab's atoms are marked (s) and the layer's (l), and z is from the slab's highest atom under the layer alone. Atoms count as bonded within 1.22 times the sum of their covalent radii plus 0.1 Å, and hollows of different stacking aren't told apart. Wavenumbers are with the slab held still, so by the reduced mass the stretch of a bond to one of its atoms is too low, by up to about half where that atom is much the lighter. The layer is held still too, so the stretch of a heavy atom's bond to one of its light atoms can be several times too low. The layer's copies are spectators, and whatever the equation names is added to them. Every structure has that same count, which stay whole on the slab but are arranged anew, and its energy is taken against the layer alone, as its own search arranged it, which needn't be the lowest way. What is added can squeeze the spectators into the rest of a small cell, which can cost more than on a wide face at this coverage. Only a metal atom that is added, bare or in a complex, may bond to spectators, and not if one of its ligands is their like. Any other bond to one counts as another species, and so as another step. Whether such a layer would form, or last at a process's temperature, isn't tested here.", "the_layer_alone_in_rev-vdW-DF2": {"copies_by_their_bonds": {"C to 2 Ru": 8, "C to 1 Ru": 4}}, "known_errors": ["Against 9 binding energies of H, O and small molecules on Ru, Rh and Ir, derived from measurements, the mean absolute error was 0.33 eV (29% of the mean size) in rev-vdW-DF2, 0.49 (43%) in r²SCAN+rVV10, 0.33 (29%) in optB88-vdW and 0.29 (25%) in RPBE. In rev-vdW-DF2, all of them were too strong. RPBE's error is mostly that of NH₃ and two alkanes, which it binds too weakly or not at all. In rev-vdW-DF2, 7 differences between them of over 0.2 eV (0.61 on average) were 25% off, and 100% had the right sign. So rev-vdW-DF2 missed our pass mark (0.2 eV and 25%, with differences under 50% off and 85% right in sign). Trends between faces are barely tested. No measured case had a halogen, a precursor or a large ligand, or was on Mo or a compound.", "That check is of clean faces. Among spectators only two values were checked, water's binding among O on Ru and CO's barrier to burning among O on Rh (with 0.44 of a layer, against the measured 0.5), and the mean absolute error was 0.18 eV (20% of the mean size) in rev-vdW-DF2, 0.33 (37%) in r²SCAN+rVV10, 0.18 (21%) in optB88-vdW and 0.27 (30%) in RPBE. These are too few for a pass.", "A lower arrangement may exist. A fragment that is no step's reactant has seldom had such a start.", "Of 161 random states and tops on covered faces, a search twice as long from another seed found one lower by over 0.1 eV for 29 (18%), by 1.12 eV at most, and only a higher one for 25. It found one for 1 of the 2 that had none.", "In 14 random cases with no spin in the narrower cells, VASP's r²SCAN+rVV10 gave the saddles' heights over their two ends within 0.008 eV of this program's on average (1.0% of their mean size), and 0.04 eV at worst."], "search": "The learned potential PET-MAD relaxed 64 starts, and then 32 changes to the lowest. Some were set aside, as it bonded to a spectator (1 start); it broke up (1 start). Another learned potential relaxed the lowest again. DFT relaxed 5 of the proposed structures.", "reaction": "CH4(g) + H2O(g) → CHOH* + 2 H2(g)", "its_energy_eV": {"covered": {"rev-vdW-DF2": 1.27, "r²SCAN+rVV10": 1.26, "optB88-vdW": 1.35, "RPBE": 2.66, "range": "1.40 eV, 86% of their mean size (0.09 eV without RPBE)", "signs": "agree"}, "clean": {"rev-vdW-DF2": 0.85, "r²SCAN+rVV10": 0.91, "optB88-vdW": 0.85, "RPBE": 1.5}}, "rise_from_the_clean_face_eV": {"rev-vdW-DF2": 0.42, "r²SCAN+rVV10": 0.35, "optB88-vdW": 0.5, "RPBE": 1.16, "range": "0.81 eV, 133% of their mean size (0.15 eV without RPBE)", "signs": "agree"}, "in_rev-vdW-DF2": {"bonded": "C to 2 Ru; O to 1 Ru", "bonded_on_the_clean_face": "C to 2 Ru", "bonds_to_the_slab_Å": {"C1–Ru(s)": [2.08, 2.1], "O3–Ru(s)": [2.22]}, "own_bonds_Å": {"C1–H2": 1.1, "C1–O3": 1.41, "O3–H4": 0.99}, "bader_charge_e": -0.18, "bader_charges_e": {"C1": 0.19, "H2": 0.1, "O3": -1.09, "H4": 0.62}, "work_function_eV": {"the_layer_alone": 6.73, "with_it": 6.44}, "wavenumbers_cm-1": "209 240 345 417 497 605 786 977 1080 1245 2958 3285", "to_the_nearest_spectators_Å": ["H4–O(l) 1.85", "C1–O(l) 2.66", "O3–C(l) 2.79"], "structure_Å": "C1 0.00 0.00 1.30; H2 -0.38 0.00 2.34; O3 1.40 0.10 1.25; H4 1.82 0.79 1.83; Ru(s) -0.97 1.28 -0.05; Ru(s) -0.70 -1.43 -0.04; Ru(s) 1.29 0.16 -0.97; O(l) 3.38 1.71 2.24; O(l) -2.62 -0.27 0.93; C(l) 2.06 -2.59 0.93"}, "run_times": ["a search for a fragment's layers with the learned potential PET-MAD (136 atoms): 5,752 s on 16 vCPUs (AMD EPYC).", "anneals by molecular dynamics, and relaxations with a learned potential, and not DFT (104 atoms): 30 s on one shared H100.", "relaxations with a learned potential, and not DFT, 2 runs (104 to 108 atoms): 1 to 5 s each on one shared H100.", "rev-vdW-DF2 relaxation of a slab in our DFT code, 10 runs (104 to 108 atoms): 284 to 638 s each on 16 vCPUs (AMD EPYC, Intel Xeon).", "rev-vdW-DF2 single point on a slab in our DFT code, with a search for lower electronic states, 5 runs (104 to 108 atoms): 49 to 691 s each on 16 vCPUs (AMD EPYC).", "a search for a fragment's poses with the learned potential PET-MAD (84 atoms): 149 s on 16 vCPUs (AMD EPYC).", "a search for a fragment's poses among spectators with the learned potential PET-MAD (108 atoms): 526 s on 16 vCPUs (AMD EPYC).", "r²SCAN+rVV10 single point on a slab in our DFT code, with a search for lower electronic states, 2 runs (104 to 108 atoms): 212 to 375 s each on 16 vCPUs (AMD EPYC, Intel Xeon).", "optB88-vdW single point on a slab in our DFT code, with a search for lower electronic states, 2 runs (104 to 108 atoms): 87 to 93 s each on 16 vCPUs (Intel Xeon).", "RPBE single point on a slab in our DFT code, with a search for lower electronic states, 2 runs (104 to 108 atoms): 59 to 60 s each on 16 vCPUs (AMD EPYC).", "rev-vdW-DF2 force constants of an adsorbate by finite differences in our DFT code (108 atoms): 670 s on 16 vCPUs (Intel Xeon)."]}